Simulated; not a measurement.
{"material": "amorphous Si₅₉Y₃₅Ge₆ oxide", "family": "silicate glasses and oxynitrides", "design": {"base": "Si", "second": "Y", "second_percent": 35, "third": "Ge", "third_percent": 6, "fourth": null, "fourth_percent": 0, "nitrogen": 0}, "nominal_atomic_percent": {"Ge": 2.12, "O": 64.6, "Si": 20.88, "Y": 12.39}, "method": "One cell of this glass, which learned potentials quenched from the melt and DFT then relaxed. One cell's values scatter about the glass's. Springs kept the hot anions from pairing. So fast a quench leaves more disorder than a real glass has, and the composition may really crystallise or unmix. VASP then calculated the cells in r²SCAN+rVV10 at one k-point, without spin. A cell counts as relaxed if no force is over 0.15 eV/Å. A learned potential proposes how the ions follow a strain or a field, and directions in which it slides are pinned. That can leave one cell's modulus a fifth too high. The moduli are Voigt's averages, an upper bound. Neighbours are counted within 1.32 times the cation's usual distance to its three nearest anions, and their means are over the cations. The mean bond length averages each kind of bond's median. The formation energy is from the elements' crystals and molecules, whose runs had their own cutoff and k-meshes, with no correction. The electrons' responses are plain r²SCAN's. The spectrum is of independent electrons on a finer mesh, with the empty bands raised by HSE06's shift. Tauc's line is fitted where α is 30,000 to 200,000 per cm, and no gap is given where it ends well below the cells' lowest transitions. The index is at 633 nm, from ε∞ in a finite field, with that spectrum's dispersion.", "check_against_measurements": {"summary": "Against measurements on dense films and bulk glasses of oxides and oxynitrides, this method's mean error, and its root-mean-square error in a change, were: density 1% low and 5% (45 cases); Young's modulus 18% low and 21% (29 cases); index 1% high and 3% (34 cases); dielectric constant κ 3% low and 37% (76 cases); Tauc gap 13% low and 23% (31 cases, and 1 with no value). Over amorphous materials of all sorts, they were 1% high and 2% for 50 bond lengths, and 1% high and 13% for 53 coordination numbers. No formation energy or thermal conductivity was compared.", "properties": {"density": {"bar": "met", "least_change_taken_as_resolved": "12%"}, "Young's modulus": {"bar": "missed, with an error in a change of 21% (23% among films), against a bar of 11% and 64% for predicting no change", "least_change_taken_as_resolved": "26%"}, "refractive index": {"bar": "missed, with an error in a change of 4.1% among films, against a bar of 3.5% and 19% for predicting no change", "least_change_taken_as_resolved": "7%"}, "dielectric constant κ": {"bar": "missed, with an error in a change of 37% (45% among films), against a bar of 15% and 90% for predicting no change", "least_change_taken_as_resolved": "57%"}, "Tauc gap": {"bar": "missed, with an error in a change of 23%, against a bar of 9% and 39% for predicting no change", "least_change_taken_as_resolved": "26%"}, "mean bond length": {"bar": "missed, with an error in a change of 2.7% among films, against a bar of 2% and 22% for predicting no change", "least_change_taken_as_resolved": "4%"}, "mean coordination number": {"bar": "missed, with an error in a change of 13% (15% among films), against a bar of 10% and 69% for predicting no change", "least_change_taken_as_resolved": "17%"}}}, "atoms_in_the_cell": {"Ge": 2, "O": 64, "Si": 21, "Y": 12}, "density_g_per_cm3": 3.205, "youngs_modulus_gpa": 65.222, "mean_coordination": 4.686, "mean_bond_length_angstrom": 1.924, "formation_energy_ev_per_atom": -3.159, "static_dielectric_constant": 7.603, "refractive_index": 1.625, "tauc_gap_ev": 6.061, "bulk_modulus_gpa": 41.904, "shear_modulus_gpa": 26.287, "electronic_dielectric_constant": 2.596, "hse06_gap_between_levels_at_gamma_ev": 5.312, "failures": [], "structure_from_the_learned_potential": {"cubic_cell_side_angstrom": 11.383, "positions_angstrom": {"Ge": [[2.226, 3.47, 4.931], [10.465, 10.213, 10.112]], "O": [[1.195, 11.256, 5.273], [0.806, 2.51, 4.442], [5.244, 11.132, 0.948], [10.868, 9.299, 8.717], [5.636, 8.299, 6.704], [7.936, 4.517, 10.465], [7.992, 0.827, 6.89], [2.748, 0.388, 0.378], [4.302, 8.096, 0.896], [9.753, 6.301, 4.952], [5.561, 3.524, 3.316], [4.73, 1.049, 10.144], [4.603, 7.48, 9.599], [10.742, 0.516, 9.697], [3.741, 6.276, 5.795], [10.588, 8.581, 5.697], [0.441, 5.088, 0.224], [1.8, 8.656, 1.804], [11.304, 9.803, 0.207], [9.258, 10.847, 4.965], [11.157, 5.404, 2.928], [7.971, 7.538, 3.004], [1.494, 7.366, 4.651], [5.265, 0.865, 3.262], [7.51, 8.561, 8.63], [0.749, 4.831, 8.789], [11.037, 7.39, 1.298], [9.277, 2.05, 4.922], [7.598, 3.582, 7.004], [3.863, 9.869, 2.854], [6.305, 2.213, 5.393], [8.393, 0.238, 2.532], [3.633, 7.26, 3.257], [8.061, 4.23, 4.009], [3.947, 9.904, 10.388], [2.406, 4.927, 4.003], [9.896, 9.484, 2.787], [6.825, 11.068, 9.274], [9.602, 2.704, 0.142], [5.962, 1.861, 8.081], [10.778, 4.059, 6.666], [0.697, 2.291, 8.324], [6.346, 9.076, 10.941], [9.644, 2.733, 8.786], [10.926, 0.547, 3.262], [6.987, 6.092, 7.494], [1.766, 8.189, 7.621], [7.198, 1.995, 10.474], [8.766, 9.849, 10.623], [10.484, 0.619, 7.039], [3.615, 2.429, 1.89], [9.621, 6.358, 10.006], [8.073, 8.025, 6.125], [9.932, 6.689, 7.525], [9.341, 5.391, 1.132], [6.393, 9.778, 2.899], [6.04, 6.163, 4.113], [1.374, 7.794, 10.658], [2.052, 0.724, 2.886], [7.508, 6.886, 0.407], [7.372, 3.328, 1.398], [1.133, 2.327, 0.883], [2.071, 3.823, 6.635], [3.582, 2.433, 4.64]], "Si": [[4.145, 11.323, 11.143], [10.944, 5.694, 1.366], [6.213, 1.179, 9.516], [0.717, 3.796, 7.555], [7.35, 9.65, 9.788], [4.758, 8.529, 10.769], [8.582, 5.913, 11.126], [6.993, 7.691, 7.365], [8.07, 3.056, 11.352], [2.807, 6.467, 4.485], [4.467, 2.359, 3.263], [2.316, 1.506, 1.486], [5.181, 10.776, 2.521], [9.624, 10.978, 3.339], [0.751, 8.427, 0.563], [9.608, 7.376, 6.134], [3.374, 8.453, 2.191], [0.927, 0.839, 4.036], [6.977, 2.09, 6.839], [9.271, 0.778, 5.901], [10.605, 1.528, 8.409]], "Y": [[0.09, 3.2, 10.705], [7.471, 2.129, 3.339], [0.565, 9.795, 6.762], [8.884, 4.804, 8.232], [7.201, 5.486, 2.407], [11.012, 7.632, 3.647], [8.03, 8.998, 1.52], [0.241, 7.035, 9.016], [3.751, 7.467, 7.602], [10.181, 4.125, 4.561], [6.235, 4.524, 5.411], [6.472, 8.15, 4.439]]}}, "structure_relaxed_by_dft": {"cubic_cell_side_angstrom": 11.356, "positions_angstrom": {"Ge": [[2.226, 3.466, 4.902], [10.448, 10.197, 10.1]], "O": [[1.192, 11.23, 5.268], [0.802, 2.506, 4.421], [5.22, 11.12, 0.936], [10.852, 9.274, 8.707], [5.618, 8.277, 6.692], [7.921, 4.489, 10.431], [7.966, 0.804, 6.86], [2.715, 0.388, 0.374], [4.27, 8.088, 0.907], [9.741, 6.295, 4.939], [5.546, 3.542, 3.31], [4.695, 1.059, 10.107], [4.606, 7.446, 9.588], [10.742, 0.522, 9.679], [3.755, 6.205, 5.793], [10.579, 8.577, 5.687], [0.431, 5.088, 0.199], [1.771, 8.619, 1.847], [11.286, 9.801, 0.228], [9.228, 10.809, 4.931], [11.144, 5.4, 2.912], [7.951, 7.51, 2.999], [1.499, 7.326, 4.672], [5.267, 0.874, 3.251], [7.504, 8.539, 8.617], [0.732, 4.82, 8.768], [10.98, 7.382, 1.277], [9.265, 2.038, 4.904], [7.592, 3.568, 6.975], [3.841, 9.874, 2.852], [6.29, 2.207, 5.366], [8.366, 0.242, 2.507], [3.647, 7.272, 3.289], [8.043, 4.222, 3.993], [3.931, 9.878, 10.353], [2.43, 4.911, 3.953], [9.879, 9.453, 2.76], [6.784, 11.031, 9.239], [9.577, 2.68, 0.165], [5.94, 1.863, 8.05], [10.741, 4.049, 6.639], [0.705, 2.285, 8.283], [6.328, 9.056, 10.933], [9.623, 2.721, 8.767], [10.911, 0.535, 3.236], [6.972, 6.072, 7.48], [1.776, 8.137, 7.619], [7.181, 1.97, 10.443], [8.744, 9.835, 10.606], [10.457, 0.605, 7.019], [3.613, 2.425, 1.878], [9.586, 6.358, 9.986], [8.059, 8.009, 6.113], [9.92, 6.683, 7.514], [9.305, 5.381, 1.13], [6.375, 9.752, 2.88], [6.023, 6.153, 4.115], [1.39, 7.788, 10.649], [2.064, 0.718, 2.888], [7.453, 6.855, 0.403], [7.33, 3.315, 1.388], [1.112, 2.345, 0.915], [2.06, 3.832, 6.603], [3.581, 2.422, 4.634]], "Si": [[4.114, 11.301, 11.107], [10.909, 5.686, 1.351], [6.182, 1.174, 9.483], [0.711, 3.794, 7.527], [7.327, 9.628, 9.773], [4.743, 8.506, 10.754], [8.542, 5.895, 11.094], [6.98, 7.674, 7.352], [8.044, 3.035, 11.322], [2.819, 6.438, 4.485], [4.464, 2.364, 3.253], [2.302, 1.51, 1.488], [5.172, 10.762, 2.509], [9.601, 10.948, 3.307], [0.745, 8.414, 0.577], [9.596, 7.37, 6.122], [3.357, 8.447, 2.211], [0.928, 0.839, 4.025], [6.962, 2.08, 6.812], [9.251, 0.76, 5.876], [10.59, 1.52, 8.382]], "Y": [[0.084, 3.187, 10.678], [7.463, 2.132, 3.324], [0.603, 9.765, 6.763], [8.875, 4.79, 8.205], [7.16, 5.461, 2.403], [11.002, 7.625, 3.633], [8.018, 8.957, 1.509], [0.248, 7.012, 9.01], [3.756, 7.41, 7.601], [10.152, 4.123, 4.531], [6.192, 4.523, 5.411], [6.456, 8.142, 4.431]]}}, "run_times": ["melt and quench on the learned potential PET-MAD-S 1.6 (with VASP's single points, to correct its pressure), 6 runs (96 to 99 atoms): 5,118 to 7,444 s each on 4 vCPUs (AMD EPYC, Intel Xeon).", "r²SCAN+rVV10 relaxation in VASP, 6 runs (96 to 99 atoms): 394 to 1,539 s each on 16 vCPUs (AMD EPYC, Intel Xeon).", "r²SCAN response to a field in VASP, 4 runs (96 to 99 atoms): 1,271 to 2,756 s each on 16 vCPUs (AMD EPYC).", "r²SCAN+rVV10 force constants in VASP, 4 runs (96 to 99 atoms): 639 to 1,496 s each on 16 vCPUs (AMD EPYC, Intel Xeon).", "r²SCAN+rVV10 elastic constants in VASP, 6 runs (96 to 99 atoms): 1,523 to 2,320 s each on 16 vCPUs (AMD EPYC, Intel Xeon).", "HSE06 levels in VASP, 4 runs (96 to 99 atoms): 137 to 245 s each on 16 vCPUs (AMD EPYC, Intel Xeon).", "r²SCAN optical spectrum in VASP, 4 runs (96 to 99 atoms): 678 to 1,116 s each on 16 vCPUs (AMD EPYC)."]}